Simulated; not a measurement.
{"formula": "NdHO", "space_group": "P4/nmm", "property": "Bader charges", "method": {"name": "r²SCAN, with Bader's analysis of the density", "program": "our DFT code", "known_error": "In our tests on ten compounds of lanthanides with 4f in the core, our DFT code's charge on the lanthanide was 0.03 to 0.08 e higher than VASP's, and no other element's differed by more."}, "notes": ["A Bader charge is not an oxidation state: in a salt it's usually smaller, and in an alloy it also counts how the atoms share the space.", "Our own script averages the atoms' charges, and gives any maximum of the density on a bond between two like atoms of a non-metal or metalloid to those atoms.", "The remaining notes are on the crystal's structure and ground state.", "A real form can lie above another if it is made at high pressure or temperature. DFT can also misrank two forms, as r²SCAN puts rutile above anatase, and hcp Co above bcc.", "Nd is calculated as trivalent, with its 4f electrons held in the core, so their moment and levels are left out. Its PAW file is pslibrary's, regenerated with an added f projector that was set by agreement with VASP.", "The gap in r²SCAN is usually too narrow, but the 4f levels that are left out, above all Pr's and Tb's, can really lie inside a wide gap, and make the real one narrower still."], "caution": "The crystal's structure or ground state is in some doubt; see the notes after the results.", "values": {"mean_charges_e": {"Nd": 2.1, "O": -1.42, "H": -0.69}, "mean_basin_volumes_Å3": {"Nd": 17.6, "O": 15.6, "H": 10.2}}, "structure": {"origin_choice": 2, "cell": {"a": 7.894, "c": 5.575}, "sites": [["Nd", "2a", 0.75, 0.25, 0], ["Nd", "2c", 0.25, 0.25, 0.0538], ["Nd", "4e", 0, 0, 0.5], ["O", "8i", 0.25, 0.5147, 0.2561], ["H", "8i", 0.25, 0.0206, 0.7529]], "relaxed_in": "r²SCAN", "starting_structure": "a calculated one from the Materials Project"}, "ground_state": {"method": "r²SCAN", "program": "our DFT code", "energy_above_hull_meV_per_atom": 25, "magnetic_order_without_4f_moments": "none"}, "notes_on_the_results": {"notes": ["The remaining notes are on the crystal's structure and ground state.", "The crystal lies 25 meV per atom above another structure of this formula, one from our own calculations in space group P-62m."]}, "run_times": {"this_property": ["Our DFT code, r²SCAN single point with Bader charges (24 atoms, 175 k-points): 32 s on 4 vCPUs (AMD EPYC)."]}}